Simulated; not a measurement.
{"formula": "KBiHgBr6", "space_group": "P312", "property": "band gap", "method": {"name": "HSE06, without phonons or spin–orbit coupling, but for the values that name the coupling", "program": "dft", "known_error": "In our tests on 56 compounds of Tl, Pb or Bi, HSE06 without spin–orbit coupling missed the measured gap by 0.5 eV on average, and was usually too wide."}, "notes": ["The change that spin–orbit coupling makes to the gap is from HSE06 made self-consistent with it.", "In our tests on 16 gaps under 4 eV, HSE06 with the coupling was 0.2 eV narrower than measured on average, and it can be 1 eV narrower in an ionic crystal."], "values": {"band_gap_eV": 3.33, "gap_type": "indirect", "valence_top_at": "A", "conduction_bottom_at": "Γ", "least_direct_gap_eV": 3.62, "least_direct_gap_at": "Γ", "band_gap_with_spin_orbit_eV": 3.06, "gap_type_with_spin_orbit": "indirect, but nearly direct", "least_direct_gap_with_spin_orbit_eV": 3.08}, "structure": {"cell": {"a": 7.299, "c": 6.891}, "sites": [["K", "1a", 0, 0, 0], ["Bi", "1d", "1/3", "2/3", 0.5], ["Hg", "1f", "2/3", "1/3", 0.5], ["Br", "6l", 0.3712, 0.0056, 0.7395]], "relaxed_in": "r²SCAN+rVV10", "starting_structure": "a calculated one from the Alexandria database"}, "ground_state": {"method": "r²SCAN+rVV10", "program": "dft", "energy_above_hull_meV_per_atom": 36, "band_gap_eV": 2.72, "band_gap_with_spin_orbit_eV": 2.59, "magnetic_order": "none"}, "run_times": {"this_property": ["HSE06 single point with band energies, 2 runs (9 atoms, bands at 3 k-points): 38 s (12 k-points) and 56 s (4×4×4 k-mesh) on 16 vCPUs (Intel Xeon).", "HSE06+SOC single point with band energies (9 atoms, 12 k-points, bands at 3 k-points): 3.2 min on 16 vCPUs (Intel Xeon).", "Together these used 76 vCPU-minutes."]}}